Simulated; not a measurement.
{"formula": "ZnSiP2", "space_group": "I-42d", "property": "electronic permittivity and Born charges", "method": {"name": "HSE06 perturbation theory, with the ions held, on the structure from r²SCAN", "program": "dft", "known_error": "In our tests of HSE06 on 19 crystals without moments, the electronic permittivity was typically 2% from the measured one, and at worst 35% too low."}, "notes": ["The indices and the reflectance, at normal incidence, hold well below the gap and above the vibrations, and the polarisability is by Clausius and Mossotti's relation. A single permittivity is a mean over directions, and the single index and the reflectance follow from the mean electronic permittivity. The principal indices are listed lowest first, and the birefringence is their spread.", "Tensors have x along a and y in the plane of a and b, and a Born tensor is that of the atom at its site's listed position, with a row for each direction of the field.", "The structure's stability wasn't tested in HSE06.", "The remaining notes are on the crystal's structure and ground state.", "The gap in r²SCAN is typically 20 to 30% too narrow, by our tests."], "values": {"electronic_permittivity": 8.87, "refractive_index": 2.98, "principal_refractive_indices": [2.974, 2.974, 2.988], "birefringence": 0.013, "reflectance_below_the_gap": 0.247, "electronic_polarisability_Å3_per_formula_unit": 13.1, "electronic_permittivity_tensor": [[8.85, 0, 0], [0, 8.85, 0], [0, 0, 8.93]], "born_charges_e": [{"site": "Zn", "mean": 1.67, "tensor": [[1.77, 0.05, 0], [-0.05, 1.77, 0], [0, 0, 1.48]]}, {"site": "Si", "mean": 2.16, "tensor": [[2.07, -0.12, 0], [0.12, 2.07, 0], [0, 0, 2.33]]}, {"site": "P", "mean": -1.91, "tensor": [[-1.86, 0, 0], [0, -1.98, 0.16], [0, 0.06, -1.9]]}]}, "measured": ["Measured: electronic permittivity 9.4 (in the basal plane).", "Measured: electronic permittivity 9.68 (along c, 300 K, infrared reflectivity).", "Measured: refractive index 3.31 (at 600 nm, in the basal plane, 300 K).", "Measured: size of the birefringence 0.007 (at 2066 nm, 300 K).", "Measured: size of the birefringence 0.0065 (at 2066 nm, 77 K)."], "structure": {"cell": {"a": 5.377, "c": 10.466}, "sites": [["Zn", "4a", 0, 0, 0], ["Si", "4b", 0, 0, 0.5], ["P", "8d", 0.2668, 0.25, 0.125]], "relaxed_in": "r²SCAN", "starting_structure": "a calculated one from the Open Quantum Materials Database"}, "ground_state": {"method": "r²SCAN", "program": "dft", "energy_above_hull_meV_per_atom": 0, "magnetic_order": "none"}, "notes_on_the_results": {"notes": ["The field's k-mesh was a little too coarse. So the response is corrected by two thirds of the change that r²SCAN shows from that mesh to a converged one, since HSE06's electronic permittivity changed by about that share in our tests. Uncorrected, its mean is 8.74."]}, "run_times": {"this_property": ["HSE06 single point (8 atoms, 32 k-points): 9 s on 16 vCPUs (AMD EPYC).", "HSE06 DFPT permittivity and Born charges with their ground state, 2 runs (8 atoms): 2.2 min (32 k-points) and 17 min (147 k-points) on 16 vCPUs (AMD EPYC).", "r²SCAN DFPT permittivity and Born charges with their ground state, 2 runs (8 atoms): 19 s (147 k-points) and 85 s (5×5×5 k-mesh, 6×6×6 k-mesh for the field's response in a reduced basis) on 16 vCPUs.", "Together these used 5.7 vCPU-hours."]}}